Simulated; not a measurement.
{"formula": "Sr3InCrO6", "space_group": "R-3c", "property": "vacancy", "of": {"defect": "Sr vacancy", "charge": 0}, "method": {"name": "r²SCAN+U (U = 1 eV on Cr) supercell, relaxed in a fixed cell", "program": "dft", "known_error": ""}, "notes": ["It is in an antiferromagnetic supercell of 88 atoms that repeats every 11.2 Å.", "In the compound the chemical potential of Sr is at most its element's, and wherever it is lower, the vacancy costs less by as much.", "Only the neutral defect was calculated, though in a crystal with a gap a charged one may cost less.", "The remaining notes are on the crystal's structure and ground state.", "In our tests on oxides, the gap in r²SCAN with a U missed measured ones by 0.5 eV on average, and was about as often too wide as too narrow.", "r²SCAN+U can choose the wrong magnetic order, or give one to a crystal that really has none."], "values": {"formation_energy_with_its_atom_put_in_its_element_eV": 7.25, "element_as": "fcc Sr (space group Fm-3m, ferromagnetic in r²SCAN, unlike the real metal; the moments lower that metal by about 8 meV per Sr atom)", "change_of_net_moment_muB": 0.0}, "structure": {"cell": {"a": 9.693, "c": 11.171}, "sites": [["Sr", "18e", 0.366, 0, 0.25], ["In", "6a", 0, 0, 0.25], ["Cr", "6b", 0, 0, 0], ["O", "36f", 0.0206, 0.1728, 0.3886]], "relaxed_in": "r²SCAN+U (U = 1 eV on Cr)", "starting_structure": "a calculated one from the Materials Cloud three-dimensional crystals database, as copied in the data set Massive Atomic Diversity"}, "ground_state": {"method": "r²SCAN+U", "program": "dft", "energy_above_hull_meV_per_atom": 0, "magnetic_order": "antiferromagnetic"}, "notes_on_the_results": {"notes": ["Relaxing moves the nearest atoms: 8 O by 0.10 Å outwards on average.", "The crystal's gap in r²SCAN+U is 2.64 eV, and the vacancy leaves 2.0 empty states in it, about 0.6 eV above the valence band, and 2.0 empty states in it, about 2.1 eV above the valence band. Its filled levels lie up to about 0.2 eV above the valence band.", "If Sr's charge in the crystal is +2, as was assumed, its vacancy leaves two holes. A U can hold them on single atoms, so relaxations were started with them on chosen atoms, and with none chosen. In the lowest, they go mainly to 2 Cr at 3.2 Å from the empty site. The moment within those atoms' spheres is 1.7 μB, against 2.4 in the crystal. Of the three starts, two ended in that state. The start on 1 Cr at 3.2 Å and 1 Cr at 4.5 Å ended with them on 1 Cr at 3.2 Å and 1 Cr at 4.5 Å, at about the same energy, and with a net moment of 2.0 μB in the cell against the lowest's 0.0. No start put a lone hole on a single anion. Other placements may be lower.", "A learned potential (PET-OMat) gave DFT its first guess, and found no other low minimum by pushing the atoms around this vacancy. Two further starting structures for DFT had a new bond between two of the vacancy's anions. Those gave no clearly lower form. Also relaxed: the same site from a starting structure with bonded anions, 2.91 eV higher (its largest move is O's 1.43 Å and its shortest new contact is O–O at 1.51 Å)."]}, "run_times": {"this_property": ["The learned potential PET-OMat, relaxations of a supercell with a vacancy (87 atoms, 1 defect position): 53 s on 16 vCPUs (AMD EPYC).", "r²SCAN+U relaxation in a fixed cell, 10 runs (4 k-points, spin-polarised): from 53 s (88 atoms, 4 steps) to 5.1 min (87 atoms, 19 steps) on 16 vCPUs (AMD EPYC), summing to 23 min.", "r²SCAN+U single point (22 atoms, 16 k-points, spin-polarised): 16 s on 4 vCPUs (AMD EPYC).", "r²SCAN+U single point, 2 runs (spin-polarised): 12 s (22 atoms, 108 k-points) and 3.2 min (87 atoms, 3×3×3 k-mesh) on 16 vCPUs (AMD EPYC).", "Together these used 7.4 vCPU-hours.", "Its runs, timed or not, include those on the perfect crystal, but not any shared ones behind its element's energy."]}}